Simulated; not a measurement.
{"formula": "Sc3Cu3Ga8", "space_group": "Immm", "property": "optical response and colour of a metal", "method": {"name": "r²SCAN", "program": "dft", "known_error": "In our tests on 21 metals, its reflectance near 633 nm missed the measured one by 4 percentage points in the median, but by 19 to 28 in copper, TiN and AuAl₂, and in an earlier test by 38 in VN."}, "notes": ["The spectrum is that of independent particles, without local fields or spin–orbit coupling. The free electrons' damping isn't calculated, but taken as 0.1 eV. The transitions between bands are smeared by 0.1 eV, and their lifetimes, which would smooth peaks and dips, are left out.", "A reflectance is a flat surface's at normal incidence, and the colour is that of its mirror reflection in daylight. They and ε are means over polarisations. The film is free-standing and has that mean ε, and the sunlight is AM1.5G. The sphere is far smaller than the wavelength, and a value for a range is a mean over photon energy.", "r²SCAN puts the filled d bands of Cu too high, so any transitions from them begin too low, in a true metal by some tenths of an eV.", "The lowest plasmon is taken as the first energy at which ε₁ rises through zero with an ε₂ under 2, or under 5 if that zero is sharp. The strongest peak of energy loss can lie far higher. Over 8 eV ε₁ often grazes zero, so the plasmon can be many eV wide, and another zero could have counted. Its energy hasn't been tested against measurement."], "structure": {"cell": {"a": 4.062, "b": 9.291, "c": 11.844}, "sites": [["Sc", "2a", 0, 0, 0], ["Sc", "4i", 0, 0, 0.2998], ["Cu", "2d", 0.5, 0, 0.5], ["Cu", "4h", 0, 0.1794, 0.5], ["Ga", "8l", 0, 0.2937, 0.1324], ["Ga", "8l", 0, 0.3671, 0.3493]], "relaxed_in": "r²SCAN", "starting_structure": "a calculated one from the Alexandria database"}, "values": {"unscreened_plasma_energy_of_free_electrons_eV": 2.93, "least_unscreened_plasma_energy_over_polarisations_eV": 2.69, "polarisation_of_plasmon_and_onset": "along a", "lowest_plasmon_eV": 14.76, "interband_onset_eV": null, "reflectance_percent": {"450 nm": 57, "550 nm": 59, "633 nm": 58, "650 nm": 59}, "permittivity_at_633_nm": {"ε1": 3.8, "ε2": 30}, "interband_ε2": {"0.5 eV": 55, "0.75 eV": 38, "1 eV": 39, "1.25 eV": 36, "1.5 eV": 32, "2 eV": 30, "3 eV": 21, "5 eV": 9.3}, "colour_CIELAB": {"L*": 81, "a*": -1, "b*": 1, "C*": 1}, "sunlight_absorbed_by_an_opaque_piece_percent": 41, "daylight_through_a_10_nm_film_percent": 15, "width_of_hyperbolic_range_eV": 0.0, "absorption_of_a_small_sphere_in_water_um2_per_um3": {"400 to 700 nm": 10, "700 to 1350 nm": 3.6}, "mean_interband_ε2_from_800_to_2500_nm": 38}, "ground_state": {"method": "r²SCAN", "program": "dft", "energy_above_hull_meV_per_atom": 12, "magnetic_order": "none"}, "notes_on_the_results": {"notes": ["The free electrons' plasma energy is 2.93 eV (3.1 along a, 3.0 along b and 2.7 along c). The plasmon is given for light polarised along a, where the crystal conducts best. That polarisation's ε₁ first rises through zero at 0.78 eV, but with an ε₂ of 27 that is too damped to count as a plasmon. The lowest zero that is sharp, or has little loss, is the plasmon at 14.76 eV.", "For light polarised along a, the ε₂ of the transitions between bands is already over 1 at 0.3 eV, the lowest energy that is looked at, so no onset is given. A clear window, in which it stays under 1 just above the plasmon, is looked for only where the plasmon lies under 5 eV.", "At 633 nm, depending on the polarisation, it reflects 58% along a, 60% along b and 57% along c, a contrast of 3 points.", "The absorption of a small sphere of it in water has no strong, clear peak between 0.5 and 5 eV, but rises to 54 μm² per μm³ by 5 eV. The sphere's plasmon needs ε₁ near −3.5 and a small ε₂.", "From 0.3 eV, the lowest energy that is looked at, to 0.78 eV, ε₁ is negative for one polarisation and positive for another, and that is the widest of several such stretches. But to count as hyperbolic it has to be larger in size than ε₂ in both, and no such range is 0.05 eV wide. Within that stretch it comes nearest at 0.68 eV, where ε is −12 + 33i along a, 15 + 41i along b and 16 + 54i along c."]}, "run_times": {"this_property": ["r²SCAN single point with independent-particle optics (14 atoms, 288 k-points, 144-point k-mesh for the optics, 182 bands, k·p interpolation between the k-points): 2.3 min on 4 vCPUs (AMD EPYC)."]}}